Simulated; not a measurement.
{"molecule": "C6F12O", "what": "The cross section and rate for the ionisation of perfluoro(2-methyl-3-pentanone) by electrons, with its polarisability, in the gas", "formula": "C6F12O", "smiles": "FC(F)(F)C(F)(F)C(=O)C(F)(C(F)(F)F)C(F)(F)F", "about": "Each species is calculated as one molecule in vacuum, in its lowest form found. Molecules are chosen to fill series, and some have never been made.", "series": ["The ions of perfluorinated carbonyl compounds, in the gas"], "method": {"structure": "The lowest form found of the neutral, a singlet, from starts that the learned potential OrbMol-v2 proposed. It was relaxed in ωB97X-D3(BJ), in PySCF.", "cross_section": "The binary-encounter-Bethe (BEB) model of Kim and Rudd (Phys. Rev. A 50, 3954), a formula with no fitted constant, on the binding and kinetic energies of Hartree–Fock orbitals from PySCF 2.15.1. Those are in def2-TZVP. The level with the largest share (98%) of the orbital that ωB97X-D3(BJ)'s ion lacks is moved to ωB97M-V's vertical ionisation energy, as is any that lies above that, and the others keep Hartree–Fock's energies, which are often too deep. The rates depend strongly on those levels, so they're rougher than the peak. It's the total over all the ions that a collision gives, but leaves out excitation followed by autoionisation. Orbitals of like energies are listed together.", "on_G₀W₀'s_levels": "The same sum, on ωB97X-D3(BJ)'s orbitals in that basis, with their binding energies from PySCF's G₀W₀ (density-fitted, by analytic continuation), and with no level moved. Each estimates a band of the photoelectron spectrum, without spin–orbit coupling, though beyond about 20 eV a real band often breaks up into satellites. Levels that DFT puts deeper than 40 eV only keep DFT's energies, and are marked so. A level's make-up is Löwdin's, in the free atoms' orbitals.", "dipole_and_polarisability": "ωB97M-V without its VV10 term, in PySCF, with all electrons in x2c-TZVPPall and diffuse functions. The polarisability is the electronic part alone, from the dipole in small static fields."}, "checks_against_measurements": ["On 13 measured peak cross sections of main-group molecules (etchants, CO2 and halides of Si, Ga, Ge and Sn), BEB on Hartree–Fock's levels is off by a mean of 1.54 Å² (20.6%), and it misses the limits that were set beforehand (20% in values, 50% in their differences, and 85% of those with the right sign). Its mean signed error is -9.8%, and its largest is 3.71 Å². Its differences between related molecules are 38% off, and 10 of the 11 that are clearly not zero have the right sign. On those 13, BEB on G₀W₀'s levels is off by 22.7%, and misses the limits too. On 7 more (alcohols, oxides of nitrogen and C2H2), which are too few to judge, the two are off by 12.5% and 20.6%, or 16.1% and 19.5% with a rough value for SiMe4.", "The rates, and the cross sections away from the peak, aren't checked.", "On 240 measured photoelectron bands up to 20 eV, of 50 small closed-shell molecules with no metal (matched in order), G₀W₀ is off by a mean of 0.24 eV (1.6%) and at most 1.0 eV, which passes the limit of 3% that was set beforehand. On 58 measured first bands of closed shells, many with heavy atoms, G₀W₀ is off by a mean of 0.15 eV (1.3%) and at most 0.5 eV, which passes the limit of 3% that was set beforehand. Radicals' aren't checked.", "On 16 measured polarisabilities (of hydrides, halides, three metallocenes and OsO4), ωB97M-V is off by a mean of 0.31 Å³ (3.6%), which passes the limit of 6% that was set beforehand, as do its trends. Its mean signed error is -2.2%, and its largest is 0.93 Å³. Its differences between related molecules are 11% off, and 23 of the 23 that are clearly not zero have the right sign."], "vertical_ionisation_energy_eV": {"ωB97M-V": 11.6, "PBE0-D3(BJ)": 11.34, "r²SCAN-D4": 10.9, "B2GP-PLYP-D3(BJ)": 11.84}, "Hartree–Fock_orbitals_[binding_eV,kinetic_eV,electrons]": [[13.8, 68.7, 2, "moved to the ionisation energy"], [15.8, 68.6, 2], [16.5, 77.6, 2], [17.0, 61.4, 2], [17.7, 75.6, 2], [18.7, 79.0, 2], [18.8, 94.2, 10], [19.2, 90.6, 8], [19.6, 87.2, 4], [20.2, 85.4, 12], [20.6, 84.2, 6], [21.2, 77.3, 2], [22.3, 74.4, 4], [22.6, 73.2, 2], [23.5, 75.4, 8], [23.9, 70.8, 6], [24.4, 63.7, 2], [25.1, 65.1, 2], [26.3, 77.1, 2], [27.6, 66.2, 2], [28.0, 75.5, 2], [30.3, 63.4, 2], [31.7, 57.4, 2], [40.8, 73.1, 2], [45.7, 104.3, 16], [47.1, 95.6, 2], [48.3, 90.4, 6], [313.2, 436.3, 12], [562.0, 794.5, 2], [717.8, 1013.4, 24]], "BEB_cross_section_Å²": {"12 eV": 0.0218, "15 eV": 0.196, "20 eV": 0.937, "30 eV": 5.99, "50 eV": 13.3, "70 eV": 16.8, "100 eV": 18.8, "200 eV": 18.1, "500 eV": 12.3, "1000 eV": 7.96}, "its_peak": {"eV": 126, "Å²": 19.2}, "BEB_rate_coefficient_for_Maxwellian_electrons_m³_per_s": {"kT = 2 eV": {"value": 3.4e-17, "with_the_methods'_highest_and_lowest_ionisation_energies": [3.1e-17, 4.8e-17]}, "kT = 3 eV": {"value": 4.8e-16, "with_the_methods'_highest_and_lowest_ionisation_energies": [4.6e-16, 5.7e-16]}, "kT = 5 eV": {"value": 6e-15, "with_the_methods'_highest_and_lowest_ionisation_energies": [5.9e-15, 6.4e-15]}, "kT = 10 eV": {"value": 5.9e-14, "with_the_methods'_highest_and_lowest_ionisation_energies": [5.9e-14, 6.1e-14]}}, "on_G₀W₀'s_levels": {"G₀W₀_levels_[binding_eV,kinetic_eV,electrons,make-up]": [[12.0, 72.8, 2, "52% O 2p, 24% C 2p"], [14.2, 80.3, 2, "62% F 2p, 26% C 2p"], [14.6, 81.5, 2, "62% F 2p"], [15.6, 81.6, 2, "69% F 2p"], [16.0, 91.3, 6, "86% F 2p"], [16.4, 91.9, 10, "92% F 2p"], [16.7, 90.8, 4, "94% F 2p"], [17.0, 86.2, 8, "89% F 2p"], [17.7, 84.9, 12, "95% F 2p"], [18.0, 82.3, 4, "90% F 2p"], [18.4, 74.3, 2, "42% F 2p, 37% O 2p"], [19.7, 68.1, 2, "54% F 2p, 33% C 2p"], [20.2, 77.4, 4, "74% F 2p"], [21.1, 76.9, 6, "72% F 2p"], [21.5, 74.0, 6, "68% F 2p"], [21.7, 65.6, 4, "56% F 2p, 32% C 2p"], [22.5, 67.6, 2, "53% F 2p, 29% C 2p"], [23.6, 80.4, 2, "59% F 2p"], [24.4, 65.8, 2, "32% F 2p, 31% C 2p"], [24.9, 77.4, 2, "43% F 2p, 20% F 2s"], [26.6, 65.4, 2, "30% C 2s, 28% C 2p"], [27.6, 59.6, 2, "37% C 2s, 32% C 2p"], [34.8, 73.9, 2, "53% O 2s"], [39.2, 105.3, 14, "81% F 2s"], [39.8, 98.9, 2, "75% F 2s"], [40.7, 88.6, 6, "67% F 2s, 22% C 2s", "DFT's"], [40.7, 94.4, 2, "71% F 2s"], [286.5, 435.8, 12, "100% C 1s", "DFT's"], [525.1, 793.8, 2, "100% O 1s", "DFT's"], [675.8, 1012.8, 24, "100% F 1s", "DFT's"]], "BEB_cross_section_Å²": {"12 eV": 0.00108, "15 eV": 0.193, "20 eV": 2.23, "30 eV": 8.96, "50 eV": 17.3, "70 eV": 21.1, "100 eV": 23.0, "200 eV": 21.5, "500 eV": 14.4, "1000 eV": 9.25}, "its_peak": {"eV": 118, "Å²": 23.2}, "BEB_rate_coefficient_for_Maxwellian_electrons_m³_per_s": {"kT = 2 eV": 4.9e-17, "kT = 3 eV": 8.1e-16, "kT = 5 eV": 9.8e-15, "kT = 10 eV": 8.5e-14}, "agreement": "Its first level, at 11.98 eV, is 3% above ωB97M-V's vertical ionisation energy. Its peak is 21% above that on Hartree–Fock's levels, and its rate at kT = 3 eV is 68% above theirs."}, "in_ωB97M-V": {"dipole_moment_D": 0.43, "mean_polarisability_Å³": 12.7}, "atoms_in_ωB97X-D3(BJ)_Å": "F 0.000 0.000 0.000; C -0.196 -1.145 0.657; F 0.967 -1.546 1.178; F -0.631 -2.079 -0.190; C -1.221 -0.938 1.810; F -1.348 -2.108 2.473; F -0.724 -0.003 2.648; C -2.620 -0.483 1.305; O -2.852 -0.311 0.145; C -3.716 -0.254 2.382; F -3.214 -0.454 3.637; C -4.192 1.230 2.322; F -4.871 1.489 1.206; F -4.960 1.514 3.374; F -3.110 2.023 2.360; C -4.864 -1.289 2.190; F -5.786 -1.143 3.143; F -4.343 -2.521 2.287; F -5.448 -1.168 0.999", "run_times": ["ωB97X-D3(BJ) relaxations of a neutral species, with its vibrations, and its single points in four functionals and with spin–orbit coupling, and its ions at that structure, its Hartree–Fock orbitals and its dipole in small fields, in PySCF (19 atoms): 3,156 s on 16 vCPUs (AMD EPYC).", "ωB97X-D3(BJ) single points of a neutral and its cation, with the neutral's Hartree–Fock orbitals and G0W0 levels, in PySCF (19 atoms): 553 s on 32 vCPUs (Intel Xeon)."]}